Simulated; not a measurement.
{"formula": "La6Ge2Se3S", "space_group": "C2/m", "property": "optical response and colour of a metal", "method": {"name": "r²SCAN+rVV10", "program": "dft", "known_error": "In our tests on 21 metals, its reflectance near 633 nm missed the measured one by 4 percentage points in the median, but by 19 to 28 in copper, TiN and AuAl₂, and in an earlier test by 38 in VN."}, "notes": ["The spectrum is that of independent particles, without local fields or spin–orbit coupling. The free electrons' damping isn't calculated, but taken as 0.1 eV. The transitions between bands are smeared by 0.1 eV, and their lifetimes, which would smooth peaks and dips, are left out.", "A reflectance is a flat surface's at normal incidence, and the colour is that of its mirror reflection in daylight. They and ε are means over polarisations. The film is free-standing and has that mean ε, and the sunlight is AM1.5G. The sphere is far smaller than the wavelength, and a value for a range is a mean over photon energy.", "r²SCAN+rVV10 misplaces the f levels of La, so the transitions from or to them are unreliable.", "The lowest plasmon is taken as the first energy at which ε₁ rises through zero with an ε₂ under 2, or under 5 if that zero is sharp. The strongest peak of energy loss can lie far higher. Over 8 eV ε₁ often grazes zero, so the plasmon can be many eV wide, and another zero could have counted. Its energy hasn't been tested against measurement."], "values": {"unscreened_plasma_energy_of_free_electrons_eV": 3.37, "least_unscreened_plasma_energy_over_polarisations_eV": 3.26, "polarisation_of_plasmon_and_onset": "none, as they are those of the mean ε", "lowest_plasmon_eV": 11.75, "interband_onset_eV": null, "reflectance_percent": {"450 nm": 28, "550 nm": 27, "633 nm": 30, "650 nm": 31}, "permittivity_at_633_nm": {"ε1": 3.6, "ε2": 7.0}, "interband_ε2": {"0.5 eV": 3.9, "0.75 eV": 2.7, "1 eV": 3.6, "1.25 eV": 7.6, "1.5 eV": 8.4, "2 eV": 6.6, "3 eV": 6.2, "5 eV": 7.4}, "colour_CIELAB": {"L*": 60, "a*": 3, "b*": -1, "C*": 3}, "sunlight_absorbed_by_an_opaque_piece_percent": 65, "daylight_through_a_10_nm_film_percent": 54, "width_of_hyperbolic_range_eV": 0.0, "absorption_of_a_small_sphere_in_water_um2_per_um3": {"400 to 700 nm": 16, "700 to 1350 nm": 10}, "mean_interband_ε2_from_800_to_2500_nm": 5.2}, "structure": {"cell": {"a": 18.891, "b": 4.332, "c": 8.658, "beta": 103.66}, "sites": [["La", "4i", 0.1644, 0, 0.5885], ["La", "4i", 0.1688, 0, 0.0779], ["La", "4i", 0.4973, 0, 0.2552], ["Ge", "4i", 0.3358, 0, 0.1714], ["Se", "2a", 0, 0, 0], ["Se", "4i", 0.3338, 0, 0.6661], ["S", "2c", 0, 0, 0.5]], "relaxed_in": "r²SCAN+rVV10", "starting_structure": "a calculated one from the Alexandria database"}, "ground_state": {"method": "r²SCAN+rVV10", "program": "dft", "energy_above_hull_meV_per_atom": 18, "magnetic_order": "none"}, "notes_on_the_results": {"notes": ["The free electrons' plasma energy is 3.37 eV (3.5 along b, 3.4 at 34° from c and 3.3 at 20° from a). The mean ε₁ first rises through zero at 0.95 eV, but with an ε₂ of 4.4 that is too damped to count as a plasmon. With such a loss a zero counts only if its width is under a fifth of its energy, and this one's width is 0.23 eV, which depends on the assumed damping. The lowest zero that is sharp, or has little loss, is the plasmon at 11.75 eV.", "Up to 8 eV, the mean ε₂ of the transitions between bands has local peaks of 8.6 at 1.4 eV and 8.6 at 5.4 eV. It is already over 1 at 0.3 eV, the lowest energy that is looked at, so no onset is given. A clear window, in which it stays under 1 just above the plasmon, is looked for only where the plasmon lies under 5 eV.", "At 633 nm, depending on the polarisation, the reflectance runs from 29 to 31%, a contrast of 3 points by the unrounded values.", "Between 0.5 and 5 eV, a small sphere of it in water absorbs with its most prominent peak at 0.88 eV, where its cross-section for each volume is 23 μm² per μm³ and ε is −3.1 + 3.5i for the polarisation that absorbs most. By 5 eV that cross-section has risen further, to 34. The sphere's plasmon needs ε₁ near −3.5 and a small ε₂.", "From 6.83 eV to 7.16 eV, ε₁ is negative for one polarisation and positive for another. But to count as hyperbolic it has to be larger in size than ε₂ in both, and no such range is 0.05 eV wide. Within that stretch it comes nearest at 6.93 eV, where ε is −0.64 + 7.4i along b and 0.59 + 7.4i at 30° from c."]}, "run_times": {"this_property": ["r²SCAN+rVV10 single point with independent-particle optics (12 atoms, 200 k-points, 100-point k-mesh for the optics, 241 bands, k·p interpolation between the k-points): 1.9 min on 16 vCPUs (AMD EPYC)."]}}